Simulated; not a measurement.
{"formula": "MgPtZn2", "space_group": "I4/mmm", "property": "orbital make-up of the electronic states", "method": {"name": "r²SCAN, with Löwdin's projections of the states", "program": "our DFT code", "known_error": "In our tests on 61 crystals, our DFT code and VASP agreed within 0.05 eV on a centre and 1 point on a share nine times in ten, but another choice of orbitals often changes a share by 10 to 60% of itself, and typically moves a centre by 0.1 eV, or by 0.3 for an early metal's d and 0.7 for a metal's p."}, "notes": ["Our DFT code projects the states on free atoms' orbitals, made orthogonal by Löwdin's method, and our own script averages over energy, so counts and shares are approximate.", "A shell's centre is the mean energy of the middle 80% of its filled states, over all its element's atoms, and its marks are the means around their 10% and 90% points. Its count includes its share of the bonds, so a formally empty shell has one too.", "In our tests against measurement (in arXiv:1505.05245 and arXiv:2007.11150), r²SCAN put the d states of Zn and Cd 1.6 to 3.2 eV too high.", "Energies are from the Fermi level, and states are counted down to −12 eV, or −17 for Zn 3d. A shell may have gaps between its marks, so its centre is a mean and needn't be a level. Weight in a distant band can pull a mark far out, and the centre too.", "Densities of states are of both spins, and are converged to about 5%, except beside narrow peaks and in dips. Those at the Fermi level are averaged over about 0.1 eV, so beside a steep edge they take in its tail.", "These states are calculated without spin–orbit coupling, which would split Pt 5d."], "caution": "Some of these results are doubtful; see the notes after them.", "values": {"filled_shells": {"Pt 5d": {"electrons_per_atom": 9.4, "centre_eV": -3.63, "lower_mark_eV": -5.4, "upper_mark_eV": -2.3}, "Zn 3d": {"electrons_per_atom": 10.0, "centre_eV": -7.71, "lower_mark_eV": -8.1, "upper_mark_eV": -7.2}}, "states_at_the_fermi_level_per_eV_per_atom": 0.22, "mean_states_per_eV_per_atom_in_ranges_from_the_fermi_level": {"−1.5 to 0 eV": 0.28, "−0.3 to 0 eV": 0.23, "0 to 0.3 eV": 0.2, "0 to 1.5 eV": 0.18}, "shares_at_the_fermi_level_percent": {"Pt 5d": 15, "Zn 3d": 1, "the rest": 83}, "states_at_the_fermi_level_per_eV_per_atom_of_its_element": {"Pt 5d": 0.13, "Zn 3d": 0.005}}, "structure": {"cell": {"a": 3.836, "c": 7.979}, "sites": [["Mg", "2a", 0, 0, 0], ["Pt", "2b", 0, 0, 0.5], ["Zn", "4d", 0, 0.5, 0.25]], "relaxed_in": "r²SCAN", "starting_structure": "a calculated one from the Open Quantum Materials Database"}, "ground_state": {"method": "r²SCAN", "program": "our DFT code", "energy_above_hull_meV_per_atom": 4, "magnetic_order": "none"}, "notes_on_the_results": {"notes": ["Within 1.5 eV of the Fermi level the density of states, per eV and atom and averaged over about 0.1 eV, is highest (0.31) at −0.80 eV. Within 1.5 eV of the Fermi level it is lowest (0.15) at +1.40 eV.", "The rest of the states lies in shells that aren't named, such as most elements' outer s, or in no orbital, as between the atoms. At the Fermi level it is so large that the named shells are a poor description. Most metals' empty p shells aren't projected on, so their neighbours' counts and shares take in part of that weight.", "The remaining notes are on the crystal's structure and ground state.", "Learned potentials relaxed some other structures of this formula and put them higher, and DFT didn't calculate them, so one may still be lower."]}, "run_times": {"this_property": ["Our DFT code, r²SCAN single point with density of states (4 atoms, 10×10×10 k-mesh, 19×19×19 k-mesh for the density of states): 22 s on 4 vCPUs (AMD EPYC)."]}}